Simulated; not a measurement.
{"formula": "BaCaGa4O8", "space_group": "Imm2", "property": "point defect", "of": {"defect": "La on Ca's site"}, "method": {"name": "HSE06 supercell at one k-point, with the atoms held where r²SCAN left them after a search in PBEsol, and corrected for its size", "program": "VASP 6.6.1, with our DFT code for the band gap and the permittivities, and pydefect 0.10.1 for the correction"}, "notes": ["Charges from +1 to −1 were calculated, in a supercell of 56 atoms whose images lie 9.7 Å apart. There, at one mean-value k-point, away from Γ, VASP relaxed eleven defect structures with PBEsol, and then, with r²SCAN, the best at each charge that the defect held. A relaxation stops, often at its first step in the second functional, once it is predicted to gain under 4 meV more in the first or 8 meV in the second, and that gain is counted. One that runs out of steps may have up to 50 meV left. The size correction (after Kumagai and Oba) uses a static permittivity of 10.9 to 11.9 by axis.", "Only the nearest neighbours are listed, so longer bonds may be left out.", "The remaining notes are on the crystal's structure and ground state.", "The gap in r²SCAN is typically 20 to 30% too narrow, by our tests."], "caution": "Some of these results are doubtful; see the notes after them.", "values": {"host_band_gap_eV": 4.93, "stable_charges": [1, 0], "transition_levels": [{"charges": "+1/0", "above_valence_band_eV": 4.89, "below_conduction_band_eV": 0.04, "kind": "shallow donor"}]}, "structure": {"cell": {"a": 8.235, "b": 9.185, "c": 5.159}, "sites": [["Ba", "2a", 0, 0, 0], ["Ca", "2b", 0, 0.5, 0.4207], ["Ga", "8e", 0.2084, 0.3325, 0.9495], ["O", "4c", 0.1925, 0, 0.5633], ["O", "4d", 0, 0.3262, 0.0786], ["O", "8e", 0.2047, 0.3345, 0.5918]], "relaxed_in": "r²SCAN", "starting_structure": "a measured one from the Crystallography Open Database"}, "ground_state": {"method": "r²SCAN", "program": "our DFT code", "energy_above_hull_meV_per_atom": 0, "magnetic_order": "none"}, "notes_on_the_results": {"notes": ["VASP then ran HSE06 on two of the defect's structures and on the perfect cell, with the atoms held. Those are the states that were stable in r²SCAN or might become so, with any other spin that lay lowest in PBEsol but that neither of the two could hold, and the hybrid hasn't tested any other charge. The valence-band top is the perfect cell's highest level, moved by r²SCAN's step from its k-point to the true top, and the gap of 4.9 eV is HSE06's by our DFT code.", "As the Fermi level rises through the gap, the defect's charge goes from +1 to 0. (+1/0) is shallow: no deeper state of its electron was found, and a hydrogen-like model with a calculated band mass of 0.37 free-electron masses binds it by roughly 0.039 eV. No negative state was found to be stable in the gap.", "Counting from the valence-band top, the study from r²SCAN's energies, in the same gap, has (+1/0) shallow, about 0.039 eV from the conduction-band bottom by a hydrogen-like model.", "At a charge of +1, it has 8 O at 2.45 to 2.83 Å, where Ca had 6 O at 2.38 to 2.44 Å.", "In HSE06 some of the charge is in a band at a charge of 0, so that state is left out.", "Where La has a partly filled d or f shell, its levels are less sure, since its structures and spins come from semilocal functionals, and a hybrid too can misplace such a shell. At a charge of −1 the extra electrons spread widely from each of the search's usual starting structures that settled in PBEsol, whose conduction band lies too low. So four distorted starting structures were relaxed again at a k-point where that band lies 0.85 eV higher. The lowest structure that kept those electrons localised was relaxed in r²SCAN at the usual k-point, and kept them there too.", "These further numbers aren't settled. A state at a charge of 0 isn't counted, since some of the charge is in a band. If it is counted, then by HSE06's own states, at +1 and 0, (+1/0) lies 0.38 eV inside the conduction band. The energy of so spread an electron depends on the cell. At its one k-point, the perfect crystal's lowest empty level lies 0.72 eV above the conduction-band bottom, and the electron gains up to 0.17 eV by exchange with itself.", "A shallow level's depth isn't the hybrid's own, since the model takes its mass and permittivity from the study in r²SCAN. HSE06 often makes so wide a gap too narrow, by a few tenths of an eV or, in the widest, by over 2 eV, so levels may lie further from one edge or both than is given, and one just inside the true gap may be missed."], "on_the_method": {"known_error": "Twenty donors' levels were 0.13 eV from measured ones on average, but the eight deeper than 0.1 eV were 0.3 off and the worst 1.2."}}, "run_times": {"this_property": ["Our DFT code, r²SCAN single point (14 atoms, 45 k-points): 12 s on 4 vCPUs (Intel Xeon).", "Our DFT code, HSE06 single point with band energies (14 atoms, 32 k-points, bands at 1 k-point): 92 s on 16 vCPUs (Intel Xeon).", "Our DFT code, r²SCAN single point with band energies (14 atoms, 144 k-points, bands at 4 k-points): 12 s on 4 vCPUs (AMD EPYC).", "Our DFT code, r²SCAN DFPT Γ-point phonons, permittivity and Born charges with their ground state (14 atoms, 45 k-points, further k-points of its own for the field's response): 32 s on 16 vCPUs (AMD EPYC).", "pydefect, finite-size charge corrections, 12 runs: 2 to 4 s each on 4 vCPUs, summing to 35 s.", "Its runs, timed or not, include those on the perfect crystal, and the semilocal search for the defect's structures."]}}